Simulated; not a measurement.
{"title": "GeCl₂ leaving (*Ge)₂GeCl₂, on Ge(100)-(2×1), with one Cl on each dimer atom (after 1 Cl₂)", "sort": "desorption of a product", "process": "chemical etching, by neutral molecules or atoms in a vacuum, with no ions, light or solvent", "equation": "(*Ge)₂GeCl₂ → the surface without it + GeCl₂(g)", "notation": "A star marks an atom that is bound to the rest of the solid, a dot a dangling bond, and (g) one molecule or atom in the gas.", "surface": "Ge(100)-(2×1), with one Cl on each dimer atom. The surface had already been through (*Ge)₂(*GeCl)GeCl + Cl₂(g) → (*Ge)₂GeCl₂ + *GeCl₂. Each earlier step gave the lowest such product that a search found, whatever its barrier.", "series": [{"series": "A surface atom desorbs with its end groups (the atom's end groups: Cl₂; the atom's bonds to the solid: 2; the earlier steps: 1 × Cl₂; what leaves with it: Cl₂)", "what_changes": "the surface and its site", "here": "Ge(100)-(2×1), with one Cl on each dimer atom; site 1; (*Ge)₂GeCl₂"}, {"series": "A surface atom desorbs with its end groups (the surface: Ge(100)-(2×1), with one X on each dimer atom; the site: 1; the atom's end groups: X₂; the atom's bonds to the solid: 2; the earlier steps: 1 × X₂; what leaves with it: X₂)", "what_changes": "the halogen X", "here": "Cl"}], "method": {"slab": "The slab was cut from the bulk crystal, with 7 atomic layers and an H-capped back. The lowest 2 layers and their H are held. For this record DFT relaxed all but the 32 held atoms of the slab's 82 (Ge₅₆H₁₆Cl₁₀), in a periodic cell of 11.31 by 11.31 Å at 90° (1.28 nm²) that is 27.5 Å high.", "dft": "Plane-wave PAW DFT, with a cutoff of 510 eV (around which the plane waves fade out), a 2×2 mesh of k-points shifted from Γ by 0.5 and 0.5 of a step, Gaussian smearing of 0.01 eV and a dipole correction. Each gas is one molecule in a box, at the same cutoff. Structures were converged on r²SCAN+rVV10's own forces, to 0.03 eV/Å unless a doubt says otherwise, by our optimiser, in which a learned potential only chooses the next point. Each energy is then a single point with a search for lower electronic states, magnetic ones included. The values in HSE06-D3(BJ), rev-vdW-DF2 and RPBE are such single points on r²SCAN+rVV10's structures, and not those methods' own minima or saddles. RPBE has no dispersion term, so can put a state that dispersion binds, as it does a large adsorbed molecule, far too high.", "search": "Paths were searched with the potential PET-MAD (PET-MAD-S 1.6, learned from r²SCAN without spin), with D3(BJ) added. From 2 choices of reacting atoms it relaxed 99 poses with the bonds half made, tried to climb from 17 of them to saddles, and drove the bonds from 10 other starts, and found 12 paths, repeats included. The choices were of these sorts: directly; with its two neighbours drawn together. 3 of the lowest paths were then tried in DFT. The record gives the lowest, preferring those without side reactions. Each saddle has a negative curvature in DFT, and was followed down on both sides. A lower path, or another reaction altogether, may exist. Beside those counts, a second search from 40 new starts, with another learned potential, offered DFT no further path. The lowest product was also sought by a second search, from new starts.", "zero_point_terms": "They are harmonic, from the vibrations of 12 atoms at and around the reacting bonds, with all the others held."}, "known_errors": ["Against seven measured activation energies of eliminations from silanes, halodisilanes and germanes in the gas, r²SCAN+rVV10 with zero-point terms was off by 0.18 eV on average (8%), and missed our mark on the changes between like reactions (0.28 eV off, or about 100% of their mean size). On those molecules ωB97M-V (7%) and CCSD(T) (5%) met our marks. Taking SiF₂, SiCl₂, GeCl₂ or GeBr₂ out of a whole dimer on a perfect (100) terrace needed about twice the energy that their measured desorption temperatures imply (2.1 eV or 93% more, for an assumed prefactor of 10¹⁴ per second), which missed our mark, so a real face probably loses them by another route.", "In a random 44 steps with a whole barrier, a harder search from another seed moved that by a mean 0.04 eV (3%), and lowered no highest saddle by over 0.05 eV, but in two it found only a barrier 0.3 or 0.5 eV (5 or 48%) higher. Of eight with a partial or stray path, it lowered one by 1.05 eV (75% of those barriers' mean). Of 11 with no barrier, it gave a saddle in one. ", "Energies are electronic ones, extrapolated to no smearing, with no zero-point, thermal or entropy terms and no spin–orbit coupling. They hold for this slab and coverage, and the slab's size wasn't varied for this case.", "A surface that earlier steps prepared may not be in its lowest form. "], "doubts": ["Some of these results are doubtful; see the notes after them."], "reacting_bonds": {"mechanism_searched": "The reacting Ge atom and its Cl₂ are drawn away from every atom that holds them.", "site_and_mechanism": "with its two neighbours drawn together", "bonds_to_break": ["Ge49–Ge41", "Ge49–Ge42"], "pairs_that_the_search_drew_together": ["Ge41–Ge42"]}, "outcome": "One saddle was found on the path. The step's largest rise is from the surface before the step to the products apart.", "values": [{"quantity": "barrier", "definition": "The energy of the saddle less that of the surface before the step.", "eV": {"r²SCAN+rVV10": 0.8, "HSE06-D3(BJ)": 0.88, "rev-vdW-DF2": 0.35, "RPBE": -0.02}, "agreement": "The slab's 3 methods with dispersion span 0.53 eV, or 66% of r²SCAN+rVV10's value.", "zero_point_term_to_add_eV": {"r²SCAN+rVV10": -0.04}}, {"quantity": "reverse barrier", "definition": "The energy of the saddle less that of the path's end.", "eV": {"r²SCAN+rVV10": 0.14, "HSE06-D3(BJ)": 0.16, "rev-vdW-DF2": 0.3, "RPBE": 0.44}, "agreement": "The slab's 3 methods with dispersion span 0.16 eV, or 114% of r²SCAN+rVV10's value.", "zero_point_term_to_add_eV": {"r²SCAN+rVV10": 0.01}}, {"quantity": "largest rise", "definition": "Each method's own largest rise from one state to a later one, between the reactants and the products, among the states that it calculated. In r²SCAN+rVV10 it's from the surface before the step to the products apart.", "eV": {"r²SCAN+rVV10": 0.99, "HSE06-D3(BJ)": 1.18, "rev-vdW-DF2": 0.35, "RPBE": 0.0}, "agreement": "The slab's 3 methods with dispersion span 0.83 eV, or 84% of r²SCAN+rVV10's value.", "zero_point_term_to_add_eV": {"r²SCAN+rVV10": -0.07}}, {"quantity": "reaction energy", "definition": "The energy of the products apart less that of the surface before the step. It's negative where the step releases energy. The surface after is the lowest of 2 relaxed forms.", "eV": {"r²SCAN+rVV10": 0.99, "HSE06-D3(BJ)": 1.18, "rev-vdW-DF2": 0.3, "RPBE": -1.2}, "agreement": "The slab's 3 methods with dispersion agree on the sign, and span 0.88 eV, or 89% of r²SCAN+rVV10's value. RPBE, without dispersion, has the opposite sign to r²SCAN+rVV10.", "zero_point_term_to_add_eV": {"r²SCAN+rVV10": -0.07}}, {"quantity": "reaction energy before anything leaves", "definition": "The energy of the path's end less that of the surface before the step.", "eV": {"r²SCAN+rVV10": 0.66, "HSE06-D3(BJ)": 0.72, "rev-vdW-DF2": 0.05, "RPBE": -0.46}, "agreement": "The slab's 3 methods with dispersion agree on the sign, and span 0.67 eV, or 102% of r²SCAN+rVV10's value. RPBE, without dispersion, has the opposite sign to r²SCAN+rVV10.", "zero_point_term_to_add_eV": {"r²SCAN+rVV10": -0.05}}, {"quantity": "desorption energy of what leaves", "definition": "The energy of the products apart less that of the path's end. It includes the surface's relaxation afterwards, and no barrier to it was searched for.", "eV": {"r²SCAN+rVV10": 0.34, "HSE06-D3(BJ)": 0.46, "rev-vdW-DF2": 0.25, "RPBE": -0.74}, "agreement": "The slab's 3 methods with dispersion agree on the sign, and span 0.21 eV, or 62% of r²SCAN+rVV10's value. RPBE, without dispersion, has the opposite sign to r²SCAN+rVV10.", "zero_point_term_to_add_eV": {"r²SCAN+rVV10": -0.02}}], "rate_constants": {"about": "log₁₀ of rates in s⁻¹ over one saddle at one site, by harmonic transition-state theory. Each takes its method's energies, and r²SCAN+rVV10's quantum vibrations of the atoms that the zero-point terms cover, with those under 50 cm⁻¹ raised to that. The spread is that of the methods with dispersion. It isn't the whole error, since tunnelling, other paths, anharmonic motion and the other atoms' entropy are left out. None is given where a barrier is too low for the theory, or from a molecule that the method binds by under 3kT. They haven't been checked against measurements, and aren't rates of growth or etching.", "tables": [{"of": "From the surface before the step over the saddle. The products lie above this saddle, so the whole step can be far slower.", "rates": [{"celsius": 25, "log10_per_second": {"r²SCAN+rVV10": 0.5, "HSE06-D3(BJ)": -0.9, "rev-vdW-DF2": 8.1, "RPBE": null}, "spread_in_decades": 9.0}, {"celsius": 250, "log10_per_second": {"r²SCAN+rVV10": 6.2, "HSE06-D3(BJ)": 5.4, "rev-vdW-DF2": 10.5, "RPBE": null}, "spread_in_decades": 5.1}, {"celsius": 600, "log10_per_second": {"r²SCAN+rVV10": 9.3, "HSE06-D3(BJ)": 8.8, "rev-vdW-DF2": 11.9, "RPBE": null}, "spread_in_decades": 3.1}]}, {"of": "Backwards from the path's end over the saddle.", "rates": [{"celsius": 25, "log10_per_second": {"r²SCAN+rVV10": 9.2, "HSE06-D3(BJ)": 8.9, "rev-vdW-DF2": 6.6, "RPBE": null}, "spread_in_decades": 2.6}, {"celsius": 250, "log10_per_second": {"r²SCAN+rVV10": 10.3, "HSE06-D3(BJ)": 10.1, "rev-vdW-DF2": 8.8, "RPBE": null}, "spread_in_decades": 1.5}, {"celsius": 600, "log10_per_second": {"r²SCAN+rVV10": 10.8, "HSE06-D3(BJ)": 10.7, "rev-vdW-DF2": 9.9, "RPBE": null}, "spread_in_decades": 0.9}]}]}, "notes": ["A separate search over sites and conformers found no product of this equation alone that lies more than 0.05 eV below this path's.", "HSE06-D3(BJ)'s values are less sure, since the program warned of the saddle (dispersion reference change)."], "states": {"about": "All of these are r²SCAN+rVV10's, unless a key names another method. An atom's number is its place in the cell, and a bonded neighbour is any atom within about 1.3 times the sum of the covalent radii, which at a saddle can be a mere contact. Energies count from the surface before the step, with any arriving gas far away. An imaginary wavenumber is from DFT's curvature along a direction that the optimiser's model gave, so its size is a lower limit. Bader's charges are left out where their basins were doubtful, and on a slab with covalent bonds between like atoms, where their signs can mislead. Löwdin's are on another scale, and are too positive by the electrons that their orbitals miss, as their mean shows. A slab's gap and edges are those of the whole thin slab at its k-points, surface states and underside included, so they aren't the material's own. Those points omit Γ, so they can overstate even the slab's gap, and serve only to compare states. Where a molecule has no bound empty level, its LUMO is a state of its box. The dipole is the whole cell's, and is positive where its positive end is on top.", "in_order": [{"state": "the surface before the step", "is": "a minimum", "energy_eV": 0.0, "lengths_Å": {"Ge49–Ge41": 2.51, "Ge49–Ge42": 2.41, "Ge41–Ge42": 4.1}, "bonded_neighbours_Å": {"Ge41": "Ge36 2.44, Ge56 2.46, Ge49 2.51, Ge33 2.52", "Ge42": "Ge49 2.41, Ge34 2.42, Ge37 2.45, Ge50 2.46", "Ge49": "Cl73 2.14, Cl81 2.22, Ge42 2.41, Ge41 2.51"}, "loewdin_charges_e": {"Ge41": 0.01, "Ge42": -0.02, "Ge49": 0.54, "mean of all atoms": 0.03}, "gap_eV": {"r²SCAN+rVV10": 1.29, "HSE06-D3(BJ)": 1.71}, "band_edges_from_the_vacuum_eV": {"r²SCAN+rVV10": {"highest_filled": -6.42, "lowest_empty": -5.13}, "HSE06-D3(BJ)": {"highest_filled": -6.68, "lowest_empty": -4.97}}, "dipole_e_Å": -1.14}, {"state": "the path's start", "is": "a minimum", "energy_eV": 0.0, "lengths_Å": {"Ge49–Ge41": 2.5, "Ge49–Ge42": 2.41, "Ge41–Ge42": 4.1}}, {"state": "the saddle", "is": "a saddle", "energy_eV": 0.8, "lengths_Å": {"Ge49–Ge41": 3.94, "Ge49–Ge42": 2.92, "Ge41–Ge42": 3.37}, "imaginary_wavenumber_per_cm": 17, "bonded_neighbours_Å": {"Ge41": "Ge33 2.49, Ge36 2.49, Ge56 2.54", "Ge42": "Ge37 2.46, Ge50 2.50, Ge34 2.52, Ge49 2.92", "Ge49": "Cl73 2.16, Cl81 2.18, Cl82 2.51, Ge42 2.92"}, "loewdin_charges_e": {"Ge41": -0.07, "Ge42": 0.05, "Ge49": 0.59, "mean of all atoms": 0.03}, "gap_eV": {"r²SCAN+rVV10": 0.56, "HSE06-D3(BJ)": 0.82}, "dipole_e_Å": -1.12, "other_bonds_since_the_reactants": "Ge49–Cl82 formed"}, {"state": "the path's end", "is": "a minimum", "energy_eV": 0.66, "lengths_Å": {"Ge49–Ge41": 4.9, "Ge49–Ge42": 3.66, "Ge41–Ge42": 3.08}, "bonded_neighbours_Å": {"Ge41": "Ge36 2.47, Ge33 2.49, Ge56 2.58", "Ge42": "Ge37 2.48, Ge34 2.49, Ge50 2.61", "Ge49": "Cl81 2.17, Cl73 2.25, Cl82 2.77"}, "loewdin_charges_e": {"Ge41": 0.05, "Ge42": 0.08, "Ge49": 0.48, "mean of all atoms": 0.03}, "gap_eV": {"r²SCAN+rVV10": 0.44, "HSE06-D3(BJ)": 0.74}, "dipole_e_Å": -1.3, "other_bonds_since_the_reactants": "Ge49–Cl82 formed"}, {"state": "the surface after the step", "is": "a minimum", "lengths_Å": {"Ge41–Ge42": 3.06}, "bonded_neighbours_Å": {"Ge41": "Ge36 2.47, Ge33 2.49, Ge56 2.59", "Ge42": "Ge37 2.47, Ge34 2.49, Ge50 2.59"}, "loewdin_charges_e": {"Ge41": 0.05, "Ge42": 0.05, "mean of all atoms": 0.03}, "gap_eV": {"r²SCAN+rVV10": 0.42, "HSE06-D3(BJ)": 0.72}, "band_edges_from_the_vacuum_eV": {"r²SCAN+rVV10": {"highest_filled": -6.47, "lowest_empty": -6.05}, "HSE06-D3(BJ)": {"highest_filled": -6.72, "lowest_empty": -6.0}}, "dipole_e_Å": -1.12}, {"state": "the leaving gas", "is": "a molecule of GeCl₂", "bonded_neighbours_Å": {"Ge49": "Cl81 2.18, Cl73 2.18"}, "loewdin_charges_e": {"Ge49": 0.61, "mean of all atoms": 0.05}, "homo_lumo_gap_eV": {"r²SCAN+rVV10": 3.62, "HSE06-D3(BJ)": 4.37}}]}, "structures": {"about": "Positions in Å of the reacting groups and the atoms that hold them, with the vacuum along +z. The minima and saddles are r²SCAN+rVV10's. The slab is periodic in its plane, so two bonded atoms may be printed a cell apart.", "the path's start": "Ge33 2.89 5.61 12.77; Ge34 5.61 8.57 12.57; Ge36 5.72 2.80 12.49; Ge37 8.41 5.69 12.50; Ge41 4.46 4.13 14.09; Ge42 7.13 7.24 13.91; Ge49 5.91 5.73 15.35; Ge50 9.02 8.09 15.24; Ge56 3.44 2.26 15.32; Cl73 4.36 6.53 16.59; Cl81 7.57 5.66 16.82; Cl82 6.58 2.81 16.84", "the saddle": "Ge33 2.87 5.59 12.70; Ge34 5.64 8.45 12.72; Ge36 5.64 2.93 12.52; Ge37 8.42 5.60 12.51; Ge41 4.61 4.53 14.13; Ge42 7.03 6.87 14.11; Ge49 6.98 6.03 16.90; Ge50 8.99 8.03 15.14; Ge56 3.52 2.52 15.22; Cl73 5.09 6.14 17.93; Cl81 8.42 5.61 18.47; Cl82 6.71 3.56 16.54", "the path's end": "Ge33 2.87 5.65 12.69; Ge34 5.64 8.46 12.69; Ge36 5.69 2.91 12.48; Ge37 8.39 5.65 12.50; Ge41 4.64 4.52 14.04; Ge42 6.79 6.73 14.06; Ge49 7.76 6.00 17.51; Ge50 8.84 7.85 15.21; Ge56 3.55 2.52 15.26; Cl73 5.68 6.77 17.19; Cl81 7.72 5.66 19.65; Cl82 6.80 3.55 16.66"}, "notes_on_the_results": {"doubts": ["The layer is crowded, with a Cl of the reacting atom 2.97 Å from another atom's, and the energies include that strain or its relief.", "Another proposed path, which might be lower, came to nothing in DFT. What was to leave only moved into another bond."]}, "run_times": ["search for the lowest product with the learned potential PET-MAD and D3(BJ), 2 runs (82 atoms): 97 to 235 s each on 16 vCPUs (AMD EPYC, Intel Xeon).", "r²SCAN+rVV10 relaxation, with the learned potential PET-MAD choosing the steps, 7 runs (79 to 82 atoms): 46 to 324 s each on 16 vCPUs (AMD EPYC, Intel Xeon).", "r²SCAN+rVV10 single point, with a search for lower electronic states, 11 runs (79 to 82 atoms): 87 to 399 s each on 16 vCPUs (AMD EPYC, Intel Xeon).", "r²SCAN+rVV10 relaxation of a molecule in the DFT code, with the learned potential PET-MAD choosing the steps, 2 runs (2 to 3 atoms): 10 to 22 s each on 8 vCPUs (AMD EPYC, Intel Xeon).", "r²SCAN+rVV10 single point of a molecule in the DFT code, with a search for lower electronic states, 2 runs (2 to 3 atoms): 13 to 39 s each on 8 vCPUs (AMD EPYC, Intel Xeon).", "relaxations with the learned potential PET-MAD and D3(BJ) (82 atoms): 156 s on 8 vCPUs (AMD EPYC).", "search for the step's paths with the learned potential PET-MAD and D3(BJ) (82 atoms): 552 s on 16 vCPUs (Intel Xeon).", "starts for a second search with the learned potential PET-MAD and D3(BJ) (82 atoms): 264 s on 8 vCPUs (AMD EPYC).", "searches for saddles and their ends with a learned potential, and not DFT (82 atoms): 24 s on one shared H100.", "r²SCAN+rVV10 search for saddles and their ends in the DFT code, with the learned potential PET-MAD choosing the steps (82 atoms): 3,613 s on 16 vCPUs (AMD EPYC).", "first guesses at the step's saddles with the learned potential PET-MAD and D3(BJ) (82 atoms): 196 s on 16 vCPUs (Intel Xeon).", "relaxations with a learned potential, and not DFT (79 atoms): 6 s on one shared H100.", "checks of the proposed structures with the learned potential PET-MAD and D3(BJ) (82 atoms): 27 s on 8 vCPUs (Intel Xeon).", "rev-vdW-DF2 single point of a molecule in the DFT code, with a search for lower electronic states (3 atoms): 14 s on 8 vCPUs (Intel Xeon).", "RPBE single point of a molecule in the DFT code, with a search for lower electronic states (3 atoms): 8 s on 8 vCPUs (Intel Xeon).", "HSE06-D3(BJ) single point of a molecule in the DFT code, with a search for lower electronic states (3 atoms): 15 s on 8 vCPUs (Intel Xeon).", "rev-vdW-DF2 single point, with a search for lower electronic states (82 atoms): 107 s on 16 vCPUs (AMD EPYC).", "RPBE single point, with a search for lower electronic states (82 atoms): 56 s on 16 vCPUs (AMD EPYC).", "HSE06-D3(BJ) single point, with a search for lower electronic states (82 atoms): 22 s on one H200.", "rev-vdW-DF2 single points on 3 structures in the DFT code, with a search for lower electronic states (82 atoms): 347 s on 16 vCPUs (AMD EPYC).", "RPBE single points on 3 structures in the DFT code, with a search for lower electronic states (82 atoms): 451 s on 16 vCPUs (AMD EPYC).", "HSE06-D3(BJ) single points on 3 structures in the DFT code, with a search for lower electronic states (82 atoms): 61 s on one H200.", "r²SCAN+rVV10 force constants by finite differences in the DFT code, 4 runs (79 to 82 atoms): 1,338 to 2,537 s each on 16 vCPUs (AMD EPYC 9755, Intel Xeon Platinum 8488C).", "r²SCAN+rVV10 force constants by finite differences in the DFT code (3 atoms): 45 s on 8 vCPUs (Intel Xeon)."]}